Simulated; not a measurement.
{"series": "Responses to fields and strains: HfO2 with 2n W on cation sites and n cation vacancies, in a cell of 32 formula units, stress-free", "what_changes": "the number n", "about": "These values are gathered from the members' own records, and the series may have further members that aren't given here. A pair of members is compared in the methods that have both. The methods disagree on it if two put it in opposite orders, each by more than any stated margin, and it's otherwise too close to tell if one is within that margin. Signs are counted likewise. A percentage is null where the mean size is within the margin. Agreement between methods doesn't show that they're right.", "quantities": [{"quantity": "the polar phase's mean static permittivity", "methods_and_checks": ["DFT, for one domain at 0 K, from structures that the learned potential PET-MAD proposed. Each functional has its own relaxations. Against measurements, the static permittivity of stress-free cells in r²SCAN+rVV10 had errors of −31 to +145% (8 values) in HfO2 and its alloys and −11 to +27% (6 values) in ZrO2 and its alloys."], "members": [{"member": "n = 0 (Hf32O64)", "r²SCAN+rVV10": 20.9, "r²SCAN": 21.6, "PBEsol": 22.3, "LDA": 21.1, "HSE06": 20.8}, {"member": "n = 1 (Hf29W2O64)", "r²SCAN+rVV10": 22.4, "r²SCAN": 24.0, "PBEsol": 23.6, "LDA": 21.9, "HSE06": 23.8}, {"member": "n = 2 (Hf26W4O64)", "note": "Its own record lists a doubt. In HSE06 the polar cell would deform if it were wholly free, so its permittivity is only that of a held cell.", "r²SCAN+rVV10": 24.2, "r²SCAN": 25.0, "PBEsol": 25.8, "LDA": 23.6}]}, {"quantity": "the polar phase's e33, in C/m²", "methods_and_checks": ["DFT, for one domain at 0 K, from structures that the learned potential PET-MAD proposed. Each functional has its own relaxations. Signs are for an axis along the polarisation, as counted from the fluorite structure. This quantity wasn't checked against measurements in HfO2 or ZrO2."], "members": [{"member": "n = 0 (Hf32O64)", "r²SCAN+rVV10": -1.4, "r²SCAN": -1.27, "PBEsol": -1.34, "LDA": -1.47, "HSE06": -1.3}, {"member": "n = 1 (Hf29W2O64)", "r²SCAN+rVV10": -1.59, "r²SCAN": -1.87, "PBEsol": -1.44, "LDA": -1.41, "HSE06": -2.13}, {"member": "n = 2 (Hf26W4O64)", "note": "Its own record lists a doubt. In HSE06 the polar cell would deform if it were wholly free.", "r²SCAN+rVV10": -1.79, "r²SCAN": -1.64, "PBEsol": -1.68, "LDA": -1.76}], "agreement": {"margin": 0.015, "all methods": {"on_each_member's_sign": {"agree": 3, "disagree": 0}, "on_each_pair's_order": {"agree": 1, "disagree": 2}}, "r²SCAN against r²SCAN+rVV10": {"on_each_member's_sign": {"agree": 3, "disagree": 0}, "on_each_pair's_order": {"agree": 2, "disagree": 1}, "mean_difference": 0.0, "mean_absolute_difference_as_percent_of_the_mean_size": 11.7, "mean_absolute_difference_in_changes_between_members_as_percent_of_their_mean_size": 110.3}, "PBEsol against r²SCAN+rVV10": {"on_each_member's_sign": {"agree": 3, "disagree": 0}, "on_each_pair's_order": {"agree": 3, "disagree": 0}, "mean_difference": 0.107, "mean_absolute_difference_as_percent_of_the_mean_size": 6.7, "mean_absolute_difference_in_changes_between_members_as_percent_of_their_mean_size": 23.1}, "LDA against r²SCAN+rVV10": {"on_each_member's_sign": {"agree": 3, "disagree": 0}, "on_each_pair's_order": {"agree": 2, "disagree": 1}, "mean_difference": 0.0467, "mean_absolute_difference_as_percent_of_the_mean_size": 5.9, "mean_absolute_difference_in_changes_between_members_as_percent_of_their_mean_size": 64.1}, "HSE06 against r²SCAN+rVV10": {"on_each_member's_sign": {"agree": 2, "disagree": 0}, "on_each_pair's_order": {"agree": 1, "disagree": 0}, "mean_difference": -0.22, "mean_absolute_difference_as_percent_of_the_mean_size": 21.4, "mean_absolute_difference_in_changes_between_members_as_percent_of_their_mean_size": 336.8}}}, {"quantity": "the polar phase's d33 with its plane clamped, in pm/V", "methods_and_checks": ["DFT, for one domain at 0 K, from structures that the learned potential PET-MAD proposed. Each functional has its own relaxations. Signs are for an axis along the polarisation, as counted from the fluorite structure. This quantity wasn't checked against measurements in HfO2 or ZrO2."], "members": [{"member": "n = 0 (Hf32O64)", "r²SCAN+rVV10": -3.42, "r²SCAN": -3.1, "PBEsol": -3.42, "LDA": -3.64, "HSE06": -3.11}, {"member": "n = 1 (Hf29W2O64)", "r²SCAN+rVV10": -4.58, "r²SCAN": -5.89, "PBEsol": -4.3, "LDA": -3.96, "HSE06": -7.09}, {"member": "n = 2 (Hf26W4O64)", "note": "Its own record lists a doubt. In HSE06 the polar cell would deform if it were wholly free. The polar phase's softest strain has a modulus of 52 GPa in r²SCAN+rVV10, 33 GPa in r²SCAN, 46 GPa in PBEsol and 65 GPa in LDA, so the constants d that involve it are uncertain.", "r²SCAN+rVV10": -5.52, "r²SCAN": -5.38, "PBEsol": -5.39, "LDA": -5.34}], "agreement": {"margin": 0.05, "all methods": {"on_each_member's_sign": {"agree": 3, "disagree": 0}, "on_each_pair's_order": {"agree": 2, "disagree": 1}}, "r²SCAN against r²SCAN+rVV10": {"on_each_member's_sign": {"agree": 3, "disagree": 0}, "on_each_pair's_order": {"agree": 2, "disagree": 1}, "mean_difference": -0.283, "mean_absolute_difference_as_percent_of_the_mean_size": 13.1, "mean_absolute_difference_in_changes_between_members_as_percent_of_their_mean_size": 77.6}, "PBEsol against r²SCAN+rVV10": {"on_each_member's_sign": {"agree": 3, "disagree": 0}, "on_each_pair's_order": {"agree": 3, "disagree": 0}, "mean_difference": 0.137, "mean_absolute_difference_as_percent_of_the_mean_size": 3.0, "mean_absolute_difference_in_changes_between_members_as_percent_of_their_mean_size": 13.3}, "LDA against r²SCAN+rVV10": {"on_each_member's_sign": {"agree": 3, "disagree": 0}, "on_each_pair's_order": {"agree": 3, "disagree": 0}, "mean_difference": 0.193, "mean_absolute_difference_as_percent_of_the_mean_size": 7.5, "mean_absolute_difference_in_changes_between_members_as_percent_of_their_mean_size": 40.0}, "HSE06 against r²SCAN+rVV10": {"on_each_member's_sign": {"agree": 2, "disagree": 0}, "on_each_pair's_order": {"agree": 1, "disagree": 0}, "mean_difference": -1.1, "mean_absolute_difference_as_percent_of_the_mean_size": 35.2, "mean_absolute_difference_in_changes_between_members_as_percent_of_their_mean_size": 243.1}}}, {"quantity": "the tetragonal phase's mean static permittivity", "methods_and_checks": ["DFT, for one domain at 0 K, from structures that the learned potential PET-MAD proposed. Each functional has its own relaxations. Against measurements, the static permittivity of stress-free cells in r²SCAN+rVV10 had errors of −31 to +145% (8 values) in HfO2 and its alloys and −11 to +27% (6 values) in ZrO2 and its alloys."], "members": [{"member": "n = 0 (Hf32O64)", "r²SCAN+rVV10": 79.6, "r²SCAN": 122.1, "PBEsol": 85.4, "LDA": 56.2, "HSE06": 81.3}, {"member": "n = 1 (Hf29W2O64)", "note": "In every method the tetragonal cell has distorted with the cell's own period, and only 38 to 41% of the Hf and Zr that could have eight bonds keep them. That can halve its permittivity. In r²SCAN+rVV10 the tetragonal cell would deform if it were wholly free, so its permittivity is only that of a held cell. The other methods weren't tested for that.", "LDA": 31.9}, {"member": "n = 2 (Hf26W4O64)", "note": "In every method the tetragonal cell has distorted with the cell's own period, and only 42 to 46% of the Hf and Zr that could have eight bonds keep them. That can halve its permittivity.", "r²SCAN+rVV10": 27.2, "r²SCAN": 27.6, "HSE06": 26.6}]}, {"quantity": "the monoclinic phase's mean static permittivity", "methods_and_checks": ["DFT, for one domain at 0 K, from structures that the learned potential PET-MAD proposed. Each functional has its own relaxations. Against measurements, the static permittivity of stress-free cells in r²SCAN+rVV10 had errors of −31 to +145% (8 values) in HfO2 and its alloys and −11 to +27% (6 values) in ZrO2 and its alloys."], "members": [{"member": "n = 0 (Hf32O64)", "r²SCAN+rVV10": 17.3, "r²SCAN": 17.6, "PBEsol": 18.2, "LDA": 17.5, "HSE06": 17.0}, {"member": "n = 1 (Hf29W2O64)", "r²SCAN+rVV10": 18.1, "r²SCAN": 18.5, "PBEsol": 19.1, "LDA": 18.2, "HSE06": 17.8}, {"member": "n = 2 (Hf26W4O64)", "r²SCAN+rVV10": 18.2, "r²SCAN": 18.4, "PBEsol": 19.1, "LDA": 18.4, "HSE06": 17.7}], "agreement": {"margin": 0.2, "all methods": {"on_each_member's_sign": {"agree": 3, "disagree": 0}, "on_each_pair's_order": {"agree": 2, "disagree": 0, "too_close_to_tell": 1}}, "r²SCAN against r²SCAN+rVV10": {"on_each_member's_sign": {"agree": 3, "disagree": 0}, "on_each_pair's_order": {"agree": 2, "disagree": 0, "too_close_to_tell": 1}, "mean_difference": 0.3, "mean_absolute_difference_as_percent_of_the_mean_size": 1.7, "mean_absolute_difference_in_changes_between_members_as_percent_of_their_mean_size": 22.2}, "PBEsol against r²SCAN+rVV10": {"on_each_member's_sign": {"agree": 3, "disagree": 0}, "on_each_pair's_order": {"agree": 2, "disagree": 0, "too_close_to_tell": 1}, "mean_difference": 0.933, "mean_absolute_difference_as_percent_of_the_mean_size": 5.2, "mean_absolute_difference_in_changes_between_members_as_percent_of_their_mean_size": 11.1}, "LDA against r²SCAN+rVV10": {"on_each_member's_sign": {"agree": 3, "disagree": 0}, "on_each_pair's_order": {"agree": 2, "disagree": 0, "too_close_to_tell": 1}, "mean_difference": 0.167, "mean_absolute_difference_as_percent_of_the_mean_size": 0.9, "mean_absolute_difference_in_changes_between_members_as_percent_of_their_mean_size": 11.1}, "HSE06 against r²SCAN+rVV10": {"on_each_member's_sign": {"agree": 3, "disagree": 0}, "on_each_pair's_order": {"agree": 2, "disagree": 0, "too_close_to_tell": 1}, "mean_difference": -0.367, "mean_absolute_difference_as_percent_of_the_mean_size": 2.1, "mean_absolute_difference_in_changes_between_members_as_percent_of_their_mean_size": 22.2}}}]}